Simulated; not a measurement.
{"formula": "Ti4MnBi2", "space_group": "I4/mcm", "property": "a calculation that gave no result", "of": {"calculation": "a search for hops corrected by DFT", "settings": {"ion": "Ti", "by": "interstitial", "directions": 1}}, "method": {"name": "a search for hops corrected by DFT, for the crystal as relaxed in r²SCAN", "program": "UPET 0.3.1, and the DFT code"}, "notes": ["The remaining notes are on the crystal's structure and ground state.", "r²SCAN can give a metal moments that are too large, or that the real one lacks, and can choose the wrong order."], "structure": {"cell": {"a": 10.556, "c": 5.031}, "sites": [["Ti", "16k", 0.0821, 0.1966, 0], ["Mn", "4a", 0, 0, 0.25], ["Bi", "8h", 0.1409, 0.6409, 0]], "relaxed_in": "r²SCAN", "starting_structure": "a calculated one from the Materials Project"}, "ground_state": {"method": "r²SCAN", "program": "dft", "energy_above_hull_meV_per_atom": 0, "magnetic_order": "ferrimagnetic"}, "notes_on_the_results": {"notes": ["No barrier is given for interstitial Ti, since DFT didn't settle the interstitial in 10 steps from the learned potential's structure. The search ran in the learned potential PET-OMat, in a supercell of 56 atoms that repeats every 10.1 Å, with the crystal's lattice held. The interstitial is neutral, since the crystal is a metal. As the potential relaxes it in this supercell, without DFT, the interstitial is at (0.00, 0.50, 0.25), with 4 Bi at 2.70 Å and 8 Ti at 3.46 to 3.59 Å. Energies are counted from the interstitial's lowest form, and the potential's values, in the same supercell, are in brackets. Those values, all of the potential's other figures below and the lengths of the hops come from structures that the potential relaxed and DFT didn't. The hop calculated in r²SCAN is one of 2.31 Å along c, with its saddle at 0.37 eV (0.14). DFT's steps broke off before they had settled the lowest interstitial and the saddle at 0.37 eV, so each of those energies is only the last step's, and is no result. The potential's own energies, on structures that it relaxed and DFT didn't, give 0.14 eV in this supercell. Taken as they stand, DFT's give a path along c at 0.37 eV. That figure comes from a run that broke down, so it is no result. For such a defect a potential can be much farther from DFT than for a simple ion in a salt. In the supercell the potential has 0.14 eV for the saddle that limits its own easiest path, and on the same structures, with no atom moved, a second potential, MACE-MPA-0, has 0.43 eV."]}, "run_times": {"this_calculation": ["The learned potential PET-OMat, relaxations and nudged elastic bands for an interstitial's hops, then single points of the smaller cell in MACE-MPA-0 (57 atoms, at least 1 path, minima and saddles relaxed again with 225 atoms): 2.0 min on 16 vCPUs (Intel Xeon).", "The learned potential PET-OMat, finite-difference Hessian to precondition DFT's steps, 2 runs (57 atoms): 27 s each on 4 vCPUs (Intel Xeon).", "r²SCAN single point, 22 runs (57 atoms, 54 k-points, spin-polarised): 5.0 to 26 min each on 16 vCPUs, summing to 4.8 h.", "Together these used 77 vCPU-hours."]}}